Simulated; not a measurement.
{"material": "amorphous SiO₂/largely crystalline HfO₂ with an oxide layer of Ga, at 3.6×10¹⁴ cations/cm²", "family": "thinner and thicker dipole layers between amorphous silica and largely crystalline hafnia", "design": {"dopant": "Ga", "codopant": null, "share": 50, "cations": 4}, "added_cations_1e14_per_cm2": {"Ga": 3.63}, "method": "Learned potentials made this structure. NEP89 quenched the two films, and PET-MAD relaxed them, and then, with every mass set to 25 u, melted the middle of the stack at 5000 K, held it at 3200 K for 4.5 ps, cooled it to 1400 K in 9 ps and then to 100 K, and relaxed it. r²SCAN at 500 eV (PAW, Γ point, dipole correction) then relaxed it for up to 12 steps, towards 0.12 eV/Å. Atoms tagged 0 stayed where the potentials put them, and those tagged 2 moved as one body. The undoped stacks' and crystalline oxides' values were calculated beforehand in the DFT code, with the same PAW files. A threshold shift is the vacuum step of a blank, which is the same stack with a layer of HfO₂, less this stack's. The blank's layer has as many cations as this one. What HSE06 adds to the blank is taken from a blank with eight. No cell was tested for whether bonds still join the silica to the hafnia.", "check_against_measurements": "At this dose the method failed its check. With La, Al and Y, mean shifts from the blank were 0.165 V off, where predicting no shift gives 0.166, though the three came out in the measured order. From the stack with no layer, which wasn't the check's zero, they were 0.05 V off. The measured values were interpolated or scaled from other doses, and the other elements and quantities are unchecked at this one. No measured shift was compared for Ga.", "limits": "There is no silicon channel, gate metal or fixed charge, and the layer was put at the interface by hand. The potentials have no explicit long-range electrostatics. PET-MAD's energies favour large dipoles more than r²SCAN's do, so it probably exaggerates differences between layers. The slab's free faces can set its gap. The melt's height is fixed by an assumed volume for each oxide, which the added thickness mostly repeats.", "note": "This is one small glass. Its step scatters from glass to glass by 0.6 to 1.2 V, depending on the layer, so only the mean of many is a prediction. A state's shares are as the DFT code divides it among the atoms, and another division would give other shares.", "zero_of_the_shifts": "The blank only adds HfO₂ to HfO₂, which should shift nothing, yet its vacuum step lies 0.21 ± 0.05 V from that of the stack with no layer, for an unknown cause. So the zero of these shifts is unsure by about that much, and those from the blank were mostly more negative than the measured ones.", "threshold_shift_of_all_cells_V": {"mean": 0.1, "standard_error": 0.074, "cells": 126, "mean_from_the_stack_with_no_layer": 0.311}, "r2SCAN": {"vacuum_step_hafnia_less_silica_eV": -1.522, "slab_gap_eV": 3.171, "highest_filled_state_shares": {"Si": 0.0, "O": 0.94, "Hf": 0.06, "Ga": 0.0}, "lowest_empty_state_shares": {"Si": 0.0, "O": 0.41, "Hf": 0.59, "Ga": 0.0}, "threshold_shift_V": -0.646, "largest_force_left_eV_per_angstrom": 0.105, "dopants": {"Ga": {"effective_coordination_number": 4.07, "oxygen_bond_angstrom": 1.858, "share_of_its_oxygens_on_Si": 0.38, "share_of_its_oxygens_on_Hf": 0.75}}, "Si_O_Si_bridges": 44, "oxygens_on_one_Si": 8, "O_O_bonds": 0}, "structure_from_the_learned_potentials": {"cell_angstrom": [10.5, 10.5, 28.0], "elements": "Si Si O O Si O Si O Si Si O O O O O O Si O O Si O O Si O O O O O Si O O O O Si O O Si Si O O Si O Si Si O O Si Si O O O O O O Si O O O O O O O Si O O Si O Si Si O O Si O O O O O O Hf O Hf O O O Hf O O O O O O O Hf O O Hf O O O Hf O Hf Hf Hf Hf O Hf O Hf Hf O Hf O O O O O Hf O O Hf Hf O O Hf Hf O O O O O O O O O Hf Hf O O O Hf O Hf Hf O O O Ga O Ga Ga O Ga O", "tags": "0101000011100001110111100100111111100110000111000101011000111001111011102221111221112111112212221111212212212112212121122121211112111222112111121111111111", "positions_angstrom": [[4.026, 0.804, 6.214], [8.769, 4.524, 10.42], [7.85, 9.579, 5.368], [8.001, 5.861, 9.961], [6.425, 9.243, 6.125], [7.815, 1.216, 8.581], [9.622, 6.257, 6.043], [5.628, 2.714, 8.861], [4.999, 7.852, 11.311], [2.547, 2.618, 10.842], [1.619, 5.589, 11.92], [0.784, 2.546, 5.523], [5.471, 4.987, 5.574], [0.204, 5.222, 5.342], [9.85, 6.064, 7.662], [5.99, 7.563, 10.017], [6.911, 2.089, 9.61], [1.738, 9.948, 9.614], [6.724, 6.075, 7.635], [6.577, 6.238, 9.277], [10.076, 4.34, 9.502], [3.592, 3.755, 10.38], [0.539, 4.371, 12.175], [9.876, 7.841, 5.696], [8.093, 5.905, 5.533], [5.046, 9.482, 11.503], [2.8, 4.302, 5.462], [1.184, 4.244, 7.535], [9.06, 7.415, 13.776], [6.245, 1.099, 10.653], [1.626, 6.079, 9.328], [2.289, 1.9, 9.433], [5.701, 1.095, 13.145], [4.657, 3.974, 9.167], [5.542, 5.132, 9.793], [3.598, 0.368, 7.747], [8.024, 10.09, 8.491], [2.014, 6.706, 10.779], [5.414, 7.265, 12.734], [4.524, 2.376, 6.058], [1.084, 0.961, 5.826], [5.212, 10.276, 5.741], [9.383, 9.387, 5.937], [8.665, 9.235, 11.451], [9.469, 4.66, 11.894], [3.08, 1.755, 12.117], [1.238, 4.073, 5.924], [2.177, 0.593, 8.536], [4.113, 4.438, 7.715], [7.581, 10.084, 12.299], [6.049, 7.687, 5.727], [3.515, 7.262, 10.879], [2.629, 0.649, 5.345], [8.191, 9.299, 9.89], [6.106, 0.143, 11.923], [6.734, 9.429, 7.728], [9.28, 9.691, 7.543], [1.032, 0.646, 7.414], [7.827, 3.222, 10.315], [1.1, 3.14, 11.327], [0.972, 7.897, 10.993], [10.432, 10.447, 5.244], [4.257, 4.004, 6.157], [8.91, 8.844, 14.571], [5.619, 4.7, 13.839], [1.105, 9.491, 11.044], [10.108, 9.999, 11.392], [0.467, 5.274, 8.555], [2.3, 0.739, 13.147], [8.69, 7.787, 12.202], [2.067, 9.898, 12.281], [6.55, 6.152, 6.04], [5.518, 9.849, 21.944], [7.983, 8.43, 20.601], [2.968, 9.973, 22.057], [0.897, 1.333, 13.654], [1.46, 6.662, 18.304], [0.092, 1.365, 19.915], [3.143, 2.865, 17.045], [10.491, 10.0, 22.1], [9.819, 1.426, 21.747], [1.328, 8.429, 16.27], [0.195, 8.287, 19.99], [3.031, 6.535, 14.519], [9.586, 4.764, 21.614], [1.26, 5.405, 16.129], [8.542, 2.922, 14.373], [6.796, 6.542, 18.46], [4.842, 3.111, 18.265], [0.204, 4.882, 19.9], [3.079, 6.63, 21.985], [8.007, 4.578, 20.43], [2.394, 10.233, 16.537], [0.583, 3.089, 21.894], [8.452, 6.456, 22.075], [6.739, 10.034, 20.374], [8.172, 6.305, 14.614], [3.25, 0.349, 14.493], [5.472, 4.978, 19.998], [2.975, 6.778, 16.616], [5.547, 1.374, 20.138], [5.534, 8.168, 17.769], [4.222, 8.312, 21.495], [1.912, 3.085, 20.368], [8.111, 9.848, 15.988], [2.735, 8.339, 20.081], [1.624, 10.036, 20.451], [9.951, 3.238, 16.976], [4.274, 1.126, 21.748], [9.704, 1.363, 17.903], [4.138, 6.676, 18.309], [9.644, 8.105, 21.652], [0.392, 6.516, 21.956], [5.452, 8.329, 19.878], [2.813, 4.878, 20.14], [7.259, 8.173, 16.62], [5.8, 1.816, 22.756], [5.329, 5.084, 17.919], [9.555, 0.862, 15.934], [8.67, 3.036, 22.456], [6.948, 6.404, 20.557], [0.265, 4.918, 17.756], [8.058, 0.946, 21.026], [5.148, 6.743, 16.04], [4.342, 5.013, 21.649], [6.803, 3.705, 14.917], [9.48, 6.524, 17.438], [3.681, 4.733, 16.658], [7.006, 4.721, 16.622], [3.498, 3.09, 21.818], [1.338, 10.075, 18.312], [7.837, 1.771, 18.106], [6.29, 0.186, 15.915], [5.571, 6.842, 21.931], [2.752, 1.221, 20.226], [1.706, 6.54, 20.386], [5.852, 1.406, 17.777], [6.323, 10.034, 18.387], [6.03, 4.369, 22.436], [1.724, 3.357, 18.343], [10.376, 2.453, 14.946], [1.641, 1.729, 16.207], [0.134, 8.273, 17.838], [6.86, 2.883, 21.516], [9.212, 9.749, 17.785], [3.865, 0.91, 17.323], [3.798, 8.81, 16.836], [5.036, 0.899, 14.761], [0.106, 7.021, 13.776], [1.328, 5.876, 14.323], [7.848, 6.427, 16.471], [5.336, 2.485, 15.743], [4.899, 6.33, 14.188], [0.725, 4.14, 13.788]]}, "structure_after_r2SCAN": {"cell_angstrom": [10.5, 10.5, 28.0], "elements": "Si Si O O Si O Si O Si Si O O O O O O Si O O Si O O Si O O O O O Si O O O O Si O O Si Si O O Si O Si Si O O Si Si O O O O O O Si O O O O O O O Si O O Si O Si Si O O Si O O O O O O Hf O Hf O O O Hf O O O O O O O Hf O O Hf O O O Hf O Hf Hf Hf Hf O Hf O Hf Hf O Hf O O O O O Hf O O Hf Hf O O Hf Hf O O O O O O O O O Hf Hf O O O Hf O Hf Hf O O O Ga O Ga Ga O Ga O", "tags": "0101000011100001110111100100111111100110000111000101011000111001111011102221111221112111112212221111212212212112212121122121211112111222112111121111111111", "positions_angstrom": [[4.026, 0.804, 6.214], [8.77, 4.566, 10.42], [7.85, 9.579, 5.368], [7.999, 5.902, 9.967], [6.425, 9.243, 6.125], [7.815, 1.216, 8.581], [9.622, 6.257, 6.043], [5.628, 2.714, 8.861], [5.001, 7.918, 11.245], [2.55, 2.64, 10.789], [1.654, 5.652, 11.901], [0.784, 2.546, 5.523], [5.471, 4.987, 5.574], [0.204, 5.222, 5.342], [9.85, 6.064, 7.662], [5.968, 7.604, 9.947], [6.93, 2.114, 9.592], [1.76, 9.973, 9.635], [6.724, 6.075, 7.635], [6.576, 6.262, 9.264], [10.077, 4.356, 9.507], [3.606, 3.772, 10.363], [0.571, 4.43, 12.14], [9.876, 7.841, 5.696], [8.093, 5.905, 5.533], [5.036, 9.544, 11.45], [2.8, 4.302, 5.462], [1.184, 4.244, 7.535], [9.124, 7.498, 13.747], [6.297, 1.125, 10.64], [1.636, 6.085, 9.31], [2.26, 1.938, 9.383], [5.682, 1.166, 13.086], [4.675, 3.988, 9.159], [5.553, 5.149, 9.792], [3.598, 0.368, 7.747], [8.024, 10.09, 8.491], [2.017, 6.757, 10.738], [5.471, 7.344, 12.651], [4.524, 2.376, 6.058], [1.084, 0.961, 5.826], [5.212, 10.276, 5.741], [9.383, 9.387, 5.937], [8.665, 9.29, 11.45], [9.493, 4.71, 11.884], [3.088, 1.733, 12.023], [1.238, 4.073, 5.924], [2.177, 0.593, 8.536], [4.113, 4.438, 7.715], [7.57, 10.118, 12.31], [6.049, 7.687, 5.727], [3.507, 7.337, 10.843], [2.629, 0.649, 5.345], [8.184, 9.324, 9.899], [6.103, 0.185, 11.9], [6.734, 9.429, 7.728], [9.28, 9.691, 7.543], [1.032, 0.646, 7.414], [7.833, 3.26, 10.296], [1.127, 3.198, 11.301], [0.945, 7.922, 10.941], [10.432, 10.447, 5.244], [4.257, 4.004, 6.157], [9.033, 8.935, 14.537], [5.679, 4.812, 13.761], [1.096, 9.51, 11.045], [10.109, 10.051, 11.387], [0.467, 5.274, 8.555], [2.318, 0.756, 13.087], [8.716, 7.844, 12.186], [2.055, 9.875, 12.296], [6.55, 6.152, 6.04], [5.602, 10.053, 21.836], [8.068, 8.634, 20.493], [3.053, 10.177, 21.949], [0.934, 1.388, 13.588], [1.539, 6.835, 18.197], [0.167, 1.568, 19.81], [3.22, 3.046, 16.918], [10.576, 10.205, 21.992], [9.904, 1.63, 21.639], [1.39, 8.604, 16.181], [0.273, 8.463, 19.883], [3.114, 6.672, 14.432], [9.671, 4.968, 21.506], [1.324, 5.569, 16.035], [8.601, 3.017, 14.308], [6.878, 6.718, 18.34], [4.89, 3.292, 18.16], [0.291, 5.074, 19.795], [3.164, 6.834, 21.876], [8.092, 4.782, 20.322], [2.449, 10.402, 16.44], [0.668, 3.293, 21.785], [8.537, 6.66, 21.967], [6.824, 10.238, 20.266], [8.221, 6.414, 14.592], [3.287, 0.421, 14.421], [5.562, 5.164, 19.892], [3.032, 6.967, 16.524], [5.632, 1.578, 20.03], [5.594, 8.364, 17.662], [4.307, 8.516, 21.387], [1.997, 3.289, 20.26], [8.188, 10.0, 15.881], [2.82, 8.544, 19.973], [1.709, 10.24, 20.342], [10.046, 3.368, 16.89], [4.359, 1.33, 21.64], [9.778, 1.493, 17.822], [4.209, 6.873, 18.21], [9.729, 8.309, 21.544], [0.477, 6.72, 21.848], [5.547, 8.5, 19.783], [2.898, 5.082, 20.032], [7.313, 8.35, 16.52], [5.885, 2.021, 22.648], [5.383, 5.263, 17.82], [9.668, 0.966, 15.863], [8.755, 3.24, 22.348], [7.033, 6.608, 20.449], [0.34, 5.068, 17.652], [8.143, 1.15, 20.918], [5.23, 6.899, 15.96], [4.427, 5.217, 21.541], [6.876, 3.843, 14.836], [9.548, 6.688, 17.356], [3.741, 4.925, 16.572], [7.057, 4.842, 16.549], [3.583, 3.294, 21.71], [1.372, 10.269, 18.21], [7.908, 1.92, 18.001], [6.377, 0.365, 15.832], [5.656, 7.046, 21.823], [2.837, 1.426, 20.118], [1.79, 6.744, 20.278], [5.915, 1.592, 17.684], [6.349, 10.22, 18.298], [6.115, 4.573, 22.327], [1.823, 3.545, 18.237], [10.443, 2.558, 14.867], [1.725, 1.915, 16.087], [0.188, 8.43, 17.739], [6.944, 3.087, 21.408], [9.253, 9.888, 17.701], [3.936, 1.075, 17.204], [3.864, 8.985, 16.729], [5.063, 1.022, 14.72], [0.159, 7.087, 13.713], [1.428, 5.981, 14.22], [7.884, 6.581, 16.44], [5.366, 2.648, 15.642], [4.978, 6.448, 14.126], [0.794, 4.221, 13.75]]}, "run_times": ["melt and quench of 2 cells with the learned potential PET-MAD, 64 runs (154 atoms): 1,950 to 4,652 s each on 4 vCPUs (AMD EPYC, Intel Xeon).", "r²SCAN relaxation, 128 runs (154 atoms): 86 to 663 s each on 16 vCPUs (AMD EPYC, Intel Xeon).", "HSE06 single point, 4 runs (154 atoms): 330 to 685 s each on 16 vCPUs (AMD EPYC, Intel Xeon)."]}